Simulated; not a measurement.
{"formula": "MgCrVO4", "space_group": "Imma", "property": "electric field gradients and quadrupole couplings", "method": {"name": "r²SCAN+U (U = 1 eV on Cr and 1 eV on V)", "program": "dft", "known_error": "In our tests on 74 crystals, none a known magnet or with a U, 83 quadrupole couplings lay typically 10% from the measured ones, but small ones can be far off, and in four salts with nearly degenerate d orbitals Fe's Mössbauer splittings were mostly 1.6 to 3 times too large."}, "notes": ["The gradients are for atoms at rest. Vzz is the tensor's principal value of largest size. A coupling is the size of eQVzz/h, for the isotope's tabulated quadrupole moment Q (Stone, IAEA, INDC(NDS)-0833, 2021). A site's number counts its element's sites in the structure's order.", "The remaining notes are on the crystal's structure and ground state.", "In our tests on oxides, the gap in r²SCAN with a U missed measured ones by 0.5 eV on average, and was about as often too wide as too narrow.", "r²SCAN+U can choose the wrong magnetic order, or give one to a crystal that really has none."], "caution": "Some of these results are doubtful; see the notes after them.", "structure": {"cell": {"a": 5.907, "b": 5.941, "c": 8.407}, "sites": [["Mg", "4e", 0, 0.25, 0.6263], ["Cr", "4a", 0, 0, 0], ["V", "4c", 0.25, 0.25, 0.25], ["O", "8h", 0, 0.0201, 0.2384], ["O", "8i", 0.2268, 0.25, 0.0075]], "relaxed_in": "r²SCAN+U (U = 1 eV on Cr and 1 eV on V)", "starting_structure": "a calculated one from the Materials Project"}, "values": {"sites": {"Mg": {"Vzz_1e21_V_per_m2": -0.179, "asymmetry": 0.2, "isotope": "25Mg", "quadrupole_coupling_size_MHz": 0.86, "highest_NQR_line_MHz": 0.256}, "Cr": {"Vzz_1e21_V_per_m2": -1.14, "asymmetry": 0.68, "isotope": "53Cr", "quadrupole_coupling_size_MHz": 4.13, "highest_NQR_line_MHz": 2.21}, "V": {"Vzz_1e21_V_per_m2": 7.14, "asymmetry": 0.99, "isotope": "51V", "quadrupole_coupling_size_MHz": 8.98, "highest_NQR_line_MHz": 1.72}, "O1": {"Vzz_1e21_V_per_m2": 2.06, "asymmetry": 0.58, "isotope": "17O", "quadrupole_coupling_size_MHz": 1.27, "highest_NQR_line_MHz": 0.361}, "O2": {"Vzz_1e21_V_per_m2": 1.47, "asymmetry": 0.93, "isotope": "17O", "quadrupole_coupling_size_MHz": 0.908, "highest_NQR_line_MHz": 0.243}}}, "ground_state": {"method": "r²SCAN+U", "program": "dft", "energy_above_hull_meV_per_atom": 5, "magnetic_order": "ferrimagnetic"}, "notes_on_the_results": {"notes": ["By Löwdin's projections, V's d orbitals hold 3.29 electrons, and dxy + dx²−y² − (dxz + dyz)/2 − dz² is +0.46, with z along the axis of Vzz. These counts move charge from anions to cations, so they compare only between sites with like neighbours, and to about 0.03 electron. A positive imbalance makes Vzz more positive, but uneven p orbitals, which aren't counted, often outweigh it.", "The gradients are those of the magnetic state, whose order, uneven filling of the orbitals or slight distortion can give a site a gradient or an asymmetry that the structure's symmetry forbids. Where it makes a site's atoms differ, the largest is given. Vzz runs from −1.14 to −0.73 at Cr and from +0.59 to +2.06 at O1. An NQR line leaves out the hyperfine field of that order, which would split it.", "Where the asymmetry is near 1, Vzz's sign and axis say little.", "The remaining notes are on the crystal's structure and ground state.", "The electrons with a U may settle in several states, and this is the lowest that a search found in this cell."]}, "run_times": {"this_property": ["r²SCAN+U single point with electric field gradients (14 atoms, 280 k-points, spin-polarised): 26 s on 16 vCPUs (AMD EPYC).", "r²SCAN+U single point (14 atoms, 280 k-points, spin-polarised): 28 s on 16 vCPUs (AMD EPYC).", "Together these used 14 vCPU-minutes."]}}